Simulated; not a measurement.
{"formula": "C21H12OS2", "space_group": "P2/c", "property": "Bader charges", "method": {"name": "r²SCAN+rVV10, with Bader's analysis of the density", "program": "our DFT code", "known_error": "In our tests on over 100 crystals, our DFT code's and VASP's mean charges of an element differed by 0.01 e in the median, and by about 0.3 e at most, in perchlorates, where our DFT code's match a calculation with all the electrons."}, "notes": ["Sites are numbered by element in the order of the structure's list, and are given only where an element's atoms differ by 0.05 e or more.", "A Bader charge is not an oxidation state: in a salt it's usually smaller, and in an alloy it also counts how the atoms share the space.", "Our own script averages the atoms' charges, and gives any maximum of the density on a bond between two like atoms of a non-metal or metalloid to those atoms."], "caution": "The crystal's structure or ground state is in some doubt; see the notes after the results.", "values": {"mean_charges_e": {"C": -0.01, "H": 0.06, "O": -1.18, "S": 0.39}, "charges_of_unlike_sites_e": {"C1": 1.06, "C2": -0.24, "C3": -0.01, "C4": 0.02, "C5": -0.21, "C6": 0.0, "C7": -0.05, "C8": -0.03, "C9": -0.04, "C10": -0.04, "C11": -0.05}, "mean_basin_volumes_Å3": {"C": 10.6, "H": 6.7, "O": 16.6, "S": 22.8}}, "structure": {"cell": {"a": 16.841, "b": 6.348, "c": 6.853, "beta": 91.31}, "sites": [["C", "2e", 0, 0.1642, 0.25], ["C", "4g", 0.0419, 0.1861, 0.727], ["C", "4g", 0.068, 0.0216, 0.2136], ["C", "4g", 0.1486, 0.0421, 0.172], ["C", "4g", 0.1845, 0.1523, 0.6502], ["C", "4g", 0.2661, 0.1998, 0.6012], ["C", "4g", 0.2865, 0.3917, 0.5134], ["C", "4g", 0.3267, 0.0531, 0.6404], ["C", "4g", 0.3646, 0.436, 0.4673], ["C", "4g", 0.4045, 0.0978, 0.5935], ["C", "4g", 0.4241, 0.2889, 0.507], ["H", "4g", 0.1791, 0.1905, 0.1538], ["H", "4g", 0.2405, 0.506, 0.4775], ["H", "4g", 0.3129, 0.0951, 0.2106], ["H", "4g", 0.3785, 0.4151, 0.8983], ["H", "4g", 0.4504, -0.0175, 0.6261], ["H", "4g", 0.4851, 0.323, 0.4709], ["O", "2e", 0, 0.3561, 0.25], ["S", "4g", 0.1173, 0.3568, 0.6861]], "relaxed_in": "r²SCAN+rVV10", "starting_structure": "a measured one from the Crystallography Open Database"}, "ground_state": {"method": "r²SCAN+rVV10", "program": "our DFT code", "energy_above_hull_meV_per_atom": 214, "magnetic_order": "none"}, "notes_on_the_results": {"notes": ["The remaining notes are on the crystal's structure and ground state.", "Its volume ends 7% smaller than in the measured structure from which it began. The calculation leaves out thermal and zero-point expansion.", "In our tests on crystals of molecules, so narrow a gap in r²SCAN+rVV10 was typically 25 to 40% narrower than HSE06's, which may itself be too narrow."]}, "run_times": {"this_property": ["Our DFT code, r²SCAN+rVV10 single point with Bader charges (72 atoms, 60 k-points): 25 s on 16 vCPUs (AMD EPYC)."]}}